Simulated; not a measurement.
{"material": "amorphous In₈₃Sn₁₀Si₇ oxide", "family": "amorphous oxide semiconductors", "design": {"base": "In", "second": "Si", "second_percent": 7, "third": "Sn", "third_percent": 10, "fourth": null, "fourth_percent": 0}, "nominal_atomic_percent": {"In": 32.11, "O": 61.32, "Si": 2.71, "Sn": 3.87}, "method": "One cell of this glass, which learned potentials quenched from the melt and DFT then relaxed. One cell's values scatter about the glass's. Springs kept the hot anions from pairing. So fast a quench leaves more disorder than a real glass has, and the composition may really crystallise or unmix. VASP then calculated the cells in r²SCAN+rVV10 at one k-point, without spin. A cell counts as relaxed if no force is over 0.15 eV/Å. A learned potential proposes how the ions follow a strain or a field, and directions in which it slides are pinned. That can leave one cell's modulus a fifth too high. The moduli are Voigt's averages, an upper bound. Neighbours are counted within 1.32 times the cation's usual distance to its three nearest anions, and their means are over the cations. The mean bond length averages each kind of bond's median. The formation energy is from the elements' crystals and molecules, whose runs had their own cutoff and k-meshes, with no correction. The electrons' responses are plain r²SCAN's. ε∞ is from our DFT code, by perturbation theory on a 3×3×3 mesh, with the cells as VASP had relaxed them. The ions' part of κ is VASP's, with Born charges from a finite field at one k-point. The spectrum is VASP's, of independent electrons on a 3×3×3 mesh, with the empty bands raised by HSE06's shift. Tauc's line is fitted where α is 30,000 to 200,000 per cm, and no gap is given where it ends well below the cells' lowest transitions. The index is at 633 nm, from our DFT code's ε∞, with that spectrum's dispersion.", "check_against_measurements": {"summary": "Against measurements on dense films and bulk glasses of oxides and oxynitrides, this method's mean error, and its root-mean-square error in a change, were: density 1% low and 5% (45 cases); Young's modulus 18% low and 21% (29 cases); index 1% high and 3% (34 cases); dielectric constant κ 3% low and 37% (76 cases); Tauc gap 13% low and 23% (31 cases, and 1 with no value). Over amorphous materials of all sorts, they were 1% high and 2% for 50 bond lengths, and 1% high and 13% for 53 coordination numbers. No formation energy or thermal conductivity was compared. Those cases had ε∞ from VASP's finite field at one k-point, so the index and κ with our DFT code's ε∞ haven't been compared with measurements.", "properties": {"density": {"bar": "met", "least_change_taken_as_resolved": "12%"}, "Young's modulus": {"bar": "missed, with an error in a change of 21% (23% among films), against a bar of 11% and 64% for predicting no change", "least_change_taken_as_resolved": "26%"}, "refractive index": {"bar": "missed, with an error in a change of 4.1% among films, against a bar of 3.5% and 19% for predicting no change", "least_change_taken_as_resolved": "7%"}, "dielectric constant κ": {"bar": "missed, with an error in a change of 37% (45% among films), against a bar of 15% and 90% for predicting no change", "least_change_taken_as_resolved": "57%"}, "mean bond length": {"bar": "missed, with an error in a change of 2.7% among films, against a bar of 2% and 22% for predicting no change", "least_change_taken_as_resolved": "4%"}, "mean coordination number": {"bar": "missed, with an error in a change of 13% (15% among films), against a bar of 10% and 69% for predicting no change", "least_change_taken_as_resolved": "17%"}}}, "atoms_in_the_cell": {"In": 32, "O": 60, "Si": 2, "Sn": 4}, "density_g_per_cm3": 6.704, "youngs_modulus_gpa": 117.589, "mean_coordination": 5.632, "mean_bond_length_angstrom": 2.138, "formation_energy_ev_per_atom": -1.845, "static_dielectric_constant": 14.651, "refractive_index": 2.169, "bulk_modulus_gpa": 118.709, "shear_modulus_gpa": 44.044, "electronic_dielectric_constant": 4.416, "hse06_gap_between_levels_at_gamma_ev": 2.129, "failures": [], "structure_from_the_learned_potential": {"cubic_cell_side_angstrom": 10.873, "positions_angstrom": {"In": [[0.49, 4.797, 8.425], [1.303, 10.511, 6.61], [3.984, 4.025, 7.033], [6.979, 5.51, 4.873], [6.606, 10.575, 7.315], [8.917, 0.171, 2.183], [6.33, 9.05, 3.31], [9.057, 7.055, 2.723], [7.189, 3.007, 1.904], [10.195, 5.921, 5.745], [4.295, 3.244, 3.83], [7.195, 7.343, 7.424], [10.231, 3.75, 3.044], [1.19, 8.624, 3.534], [1.151, 3.026, 5.806], [3.892, 0.319, 5.131], [4.09, 10.135, 9.194], [1.604, 7.727, 8.606], [5.049, 5.605, 1.813], [8.246, 3.435, 7.323], [0.929, 10.154, 10.775], [10.106, 6.892, 10.584], [1.244, 0.695, 2.944], [7.268, 1.621, 4.788], [9.206, 9.372, 5.014], [7.21, 8.518, 10.855], [4.725, 6.65, 9.45], [3.717, 8.613, 1.234], [10.493, 2.673, 0.066], [5.125, 2.887, 9.846], [7.75, 4.978, 10.398], [9.606, 10.114, 8.308]], "O": [[9.617, 5.079, 9.559], [4.165, 4.936, 5.137], [10.415, 7.676, 4.503], [1.996, 4.532, 7.009], [3.549, 2.511, 8.513], [5.699, 0.891, 5.916], [3.44, 7.127, 7.901], [0.486, 2.275, 4.029], [8.632, 2.17, 3.268], [4.985, 10.305, 1.95], [1.366, 1.581, 7.397], [1.965, 10.402, 4.628], [1.21, 6.155, 10.086], [0.018, 6.772, 1.661], [9.751, 1.135, 9.64], [3.236, 4.698, 2.65], [2.595, 8.86, 10.21], [7.568, 1.183, 0.818], [10.225, 3.845, 6.767], [7.958, 9.169, 1.805], [1.152, 3.076, 9.558], [6.123, 4.474, 3.212], [5.299, 7.58, 2.196], [9.028, 5.223, 3.906], [8.96, 3.776, 1.065], [7.361, 3.151, 9.278], [0.857, 4.972, 4.492], [10.11, 8.933, 10.356], [4.532, 1.854, 0.674], [0.016, 0.897, 1.207], [7.634, 7.574, 4.164], [8.209, 6.699, 0.773], [0.757, 9.595, 8.381], [0.095, 6.723, 7.558], [10.176, 10.672, 6.306], [0.777, 3.953, 1.431], [5.753, 1.797, 3.041], [3.352, 1.303, 2.993], [5.521, 8.883, 7.775], [2.504, 7.608, 5.294], [10.432, 10.076, 3.308], [4.808, 9.31, 4.737], [5.7, 6.777, 6.092], [3.337, 10.033, 7.064], [6.889, 6.772, 9.41], [8.202, 9.049, 6.888], [7.712, 10.555, 4.098], [1.953, 9.744, 1.826], [8.055, 1.208, 7.557], [6.031, 4.249, 0.504], [5.672, 0.798, 9.138], [3.332, 2.408, 5.509], [8.24, 5.699, 6.663], [7.75, 9.965, 9.379], [2.407, 7.091, 2.647], [6.93, 3.474, 5.71], [3.63, 6.171, 0.349], [5.136, 8.628, 10.45], [5.058, 4.695, 8.666], [2.318, 0.63, 9.772]], "Si": [[4.659, 1.005, 2.003], [2.071, 1.931, 8.827]], "Sn": [[1.769, 5.68, 1.184], [7.724, 1.128, 9.694], [4.223, 8.179, 6.305], [2.611, 5.874, 4.33]]}}, "structure_relaxed_by_dft": {"cubic_cell_side_angstrom": 10.856, "positions_angstrom": {"In": [[0.504, 4.791, 8.402], [1.304, 10.488, 6.611], [3.999, 4.041, 7.007], [6.961, 5.5, 4.869], [6.59, 10.556, 7.298], [8.899, 0.179, 2.186], [6.323, 9.038, 3.307], [9.05, 7.044, 2.729], [7.18, 2.999, 1.912], [10.173, 5.906, 5.731], [4.288, 3.244, 3.817], [7.195, 7.33, 7.421], [10.215, 3.75, 3.027], [1.2, 8.62, 3.543], [1.159, 3.023, 5.789], [3.882, 0.323, 5.128], [4.087, 10.12, 9.186], [1.597, 7.717, 8.591], [5.046, 5.594, 1.805], [8.234, 3.452, 7.315], [0.91, 10.139, 10.748], [10.088, 6.864, 10.567], [1.238, 0.695, 2.926], [7.261, 1.625, 4.808], [9.185, 9.346, 5.002], [7.216, 8.514, 10.834], [4.726, 6.653, 9.429], [3.7, 8.591, 1.234], [10.479, 2.674, 0.056], [5.121, 2.89, 9.823], [7.74, 4.967, 10.393], [9.585, 10.111, 8.279]], "O": [[9.611, 5.033, 9.544], [4.167, 4.957, 5.109], [10.408, 7.655, 4.49], [2.009, 4.54, 6.986], [3.556, 2.516, 8.484], [5.678, 0.898, 5.917], [3.428, 7.11, 7.881], [0.486, 2.273, 4.011], [8.618, 2.165, 3.276], [4.967, 10.282, 1.947], [1.367, 1.577, 7.381], [1.961, 10.397, 4.622], [1.215, 6.14, 10.064], [0.013, 6.696, 1.66], [9.736, 1.13, 9.611], [3.223, 4.68, 2.63], [2.589, 8.84, 10.192], [7.556, 1.187, 0.811], [10.215, 3.833, 6.744], [7.936, 9.166, 1.806], [1.161, 3.077, 9.536], [6.115, 4.458, 3.204], [5.266, 7.561, 2.23], [8.997, 5.206, 3.904], [8.949, 3.772, 1.069], [7.349, 3.147, 9.263], [0.851, 4.96, 4.475], [10.067, 8.901, 10.355], [4.51, 1.862, 0.673], [0.003, 0.895, 1.193], [7.625, 7.569, 4.178], [8.187, 6.679, 0.794], [0.747, 9.593, 8.396], [0.088, 6.722, 7.541], [10.17, 10.638, 6.284], [0.795, 3.918, 1.418], [5.744, 1.781, 3.042], [3.336, 1.309, 2.988], [5.512, 8.86, 7.779], [2.504, 7.607, 5.274], [10.41, 10.052, 3.301], [4.814, 9.303, 4.747], [5.692, 6.756, 6.096], [3.332, 10.012, 7.064], [6.903, 6.759, 9.405], [8.187, 9.038, 6.876], [7.688, 10.542, 4.109], [1.946, 9.735, 1.817], [8.046, 1.22, 7.517], [6.018, 4.234, 0.502], [5.659, 0.798, 9.13], [3.329, 2.421, 5.498], [8.23, 5.683, 6.663], [7.733, 9.955, 9.354], [2.396, 7.088, 2.627], [6.878, 3.479, 5.727], [3.63, 6.149, 0.336], [5.136, 8.608, 10.448], [5.056, 4.703, 8.653], [2.32, 0.632, 9.761]], "Si": [[4.643, 1.004, 2.002], [2.081, 1.931, 8.808]], "Sn": [[1.774, 5.651, 1.169], [7.707, 1.131, 9.671], [4.222, 8.159, 6.297], [2.599, 5.871, 4.308]]}}, "run_times": ["r²SCAN response to a field in our DFT code, 4 runs (98 to 101 atoms): 26 to 30 s each on one H100."]}